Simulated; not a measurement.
{"formula": "LaAgNb2O7", "space_group": "I-4m2", "property": "second-order optical susceptibility", "method": {"name": "r²SCAN perturbation theory to third order, for the electrons at low frequency with the ions held", "program": "The DFT code, with our own scripts for the figures over directions", "known_error": "In our tests on 17 crystals with gaps over 1.5 eV in r²SCAN, a main entry was typically 15% from the one measured with infrared light and at worst 3 times it, in NaNO₂, and small entries were far rougher."}, "notes": ["The response has local fields but no excitons, and keeps r²SCAN's own gap, which is about 1.5 eV on its k-mesh, though a mesh can miss the band edges.", "d is half of χ⁽²⁾, in Voigt's notation with x, y and z along a, b and c. Symmetry, and Kleinman's at low frequency, gives the entries that aren't listed, and all change sign in the inverted crystal.", "A powder's d is Kurtz and Perry's root mean square over orientations, which ignores phase matching. The largest d is a size, without its sign.", "Miller's ratio is the powder's d over the cube of the mean linear susceptibility.", "The remaining notes are on the crystal's structure and ground state.", "r²SCAN puts Cu's and Ag's filled d levels too high, so such a compound's gap is typically 0.8 to 1.5 eV too narrow, and can close."], "structure": {"cell": {"a": 3.888, "c": 21.438}, "sites": [["Ag", "2a", 0, 0, 0], ["La", "2c", 0, 0.5, 0.25], ["Nb", "4f", 0, 0.5, 0.6441], ["O", "2d", 0, 0.5, 0.75], ["O", "4e", 0, 0, 0.1633], ["O", "4e", 0, 0, 0.3354], ["O", "4f", 0, 0.5, 0.5609]], "relaxed_in": "r²SCAN", "starting_structure": "a calculated one from the Materials Project"}, "values": {"powder_d_pm_per_V": 2.19, "largest_d_with_pump_and_harmonic_polarised_alike_pm_per_V": 2.99, "light_polarised_for_that_d": "at θ = 55° from z and φ = 0° from x", "d_pm_per_V": {"d31": -2.59}, "refractive_indices_for_light_polarised": {"across c": 2.172, "along c": 2.184}, "miller_ratio_pm_per_V": 0.042}, "ground_state": {"method": "r²SCAN", "program": "dft", "energy_above_hull_meV_per_atom": 54, "magnetic_order": "none"}, "run_times": {"this_property": ["r²SCAN DFPT Raman tensors and χ⁽²⁾ with their ground state (11 atoms, 72 k-points, 243-point k-mesh for the density and further k-points of its own for the field's response): 2.5 min on 16 vCPUs (Intel Xeon)."]}}